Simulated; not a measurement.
{"series": "Permittivity and gap: perovskite SrTiO₃ with n times 1 Mg for Sr, with its cations in a quasi-random order, stress-free", "what_changes": "the share", "about": "These values are gathered from the members' own records, and the series may have further members that aren't given here. A pair of members is compared in the methods that have both. The methods disagree on it if two put it in opposite orders, each by more than any stated margin, and it's otherwise too close to tell if one is within that margin. Signs are counted likewise. A percentage is null where the mean size is within the margin. Agreement between methods doesn't show that they're right.", "quantities": [{"quantity": "1000 over the mean static permittivity", "methods_and_checks": [{"for": ["n = 0"], "about": "DFT in VASP at 0 K, in small ordered cells, from structures that the learned potential PET-MAD proposed. Each functional has its own relaxations. A ferroelectric cell's permittivity is that of one frozen domain. So a dopant or strain that makes it more polar can lower it here, and yet raise it at room temperature, by bringing the Curie point nearer. No such permittivity has a check against measurements. Of the checks against measurements that bear on such cells, r²SCAN+rVV10 passed 2 and missed 2, as the members' records say. Undoped SrTiO₃ is slightly ferroelectric here in r²SCAN+rVV10 and PBEsol, but not in the LDA, so a change that undoes this can raise its permittivity. The real crystal isn't polar even when cold, because of its ions' quantum motion, which is left out here."}, {"for": ["n = 1 in 8 formula units, Sr₇MgTi₈O₂₄", "n = 1 in 4 formula units, Sr₃MgTi₄O₁₂"], "about": "DFT in VASP at 0 K, in small ordered cells, from structures that the learned potential PET-MAD proposed. Each functional has its own relaxations. A ferroelectric cell's permittivity is that of one frozen domain. So a dopant or strain that makes it more polar can lower it here, and yet raise it at room temperature, by bringing the Curie point nearer. No such permittivity has a check against measurements. Of the checks against measurements that bear on such cells, r²SCAN+rVV10 passed 2 and missed 3, as the members' records say. It missed the check of changes with doping and alloying. A doped cell is one arrangement in one shape of cell, either of which can decide the sign of a change. Undoped SrTiO₃ is slightly ferroelectric here in r²SCAN+rVV10 and PBEsol, but not in the LDA, so a change that undoes this can raise its permittivity. The real crystal isn't polar even when cold, because of its ions' quantum motion, which is left out here."}], "members": [{"member": "n = 0", "note": "By formal charges, its ions' shifts give a polarisation in µC/cm² of 8.6 in r²SCAN+rVV10, 13.5 in PBEsol and 0 in the LDA. Its own record lists a doubt.", "r²SCAN+rVV10": 1.5, "PBEsol": 3.1, "LDA": 1.5}, {"member": "n = 1 in 8 formula units, Sr₇MgTi₈O₂₄", "note": "By formal charges, its ions' shifts give a polarisation in µC/cm² of 29.3 in r²SCAN+rVV10, 29.8 in PBEsol and 26.9 in the LDA. Its own record lists a doubt.", "r²SCAN+rVV10": 11.9, "PBEsol": 10.2, "LDA": 12.3}, {"member": "n = 1 in 4 formula units, Sr₃MgTi₄O₁₂", "note": "By formal charges, its ions' shifts give a polarisation in µC/cm² of 44.1 in r²SCAN+rVV10, 44.8 in PBEsol and 40.2 in the LDA. Its own record lists a doubt.", "r²SCAN+rVV10": 16.0, "PBEsol": 15.0, "LDA": 16.5}], "agreement": {"margin": 0.4, "all methods": {"on_each_member's_sign": {"agree": 3, "disagree": 0}, "on_each_pair's_order": {"agree": 3, "disagree": 0}}, "PBEsol against r²SCAN+rVV10": {"on_each_member's_sign": {"agree": 3, "disagree": 0}, "on_each_pair's_order": {"agree": 3, "disagree": 0}, "mean_difference": -0.367, "mean_absolute_difference_as_percent_of_the_mean_size": 14.6, "mean_absolute_difference_in_changes_between_members_as_percent_of_their_mean_size": 22.8}, "LDA against r²SCAN+rVV10": {"on_each_member's_sign": {"agree": 3, "disagree": 0}, "on_each_pair's_order": {"agree": 3, "disagree": 0}, "mean_difference": 0.3, "mean_absolute_difference_as_percent_of_the_mean_size": 3.1, "mean_absolute_difference_in_changes_between_members_as_percent_of_their_mean_size": 3.4}}}, {"quantity": "the permittivity between fields of ±1 MV/cm along the most polarisable axis", "methods_and_checks": [{"for": ["n = 0"], "about": "DFT in VASP at 0 K, in small ordered cells, from structures that the learned potential PET-MAD proposed. Each functional has its own relaxations. Of the checks against measurements that bear on such cells, r²SCAN+rVV10 passed none and missed 1, as the members' records say."}, {"for": ["n = 1 in 8 formula units, Sr₇MgTi₈O₂₄", "n = 1 in 4 formula units, Sr₃MgTi₄O₁₂"], "about": "DFT in VASP at 0 K, in small ordered cells, from structures that the learned potential PET-MAD proposed. Each functional has its own relaxations. Of the checks against measurements that bear on such cells, r²SCAN+rVV10 passed none and missed 1, as the members' records say. A doped cell is one arrangement in one shape of cell, either of which can decide the sign of a change."}], "members": [{"member": "n = 0", "note": "The field switches it in r²SCAN+rVV10 and PBEsol. Its own record lists a doubt.", "r²SCAN+rVV10": 239.0, "PBEsol": 267.0, "LDA": 195.0}, {"member": "n = 1 in 8 formula units, Sr₇MgTi₈O₂₄", "note": "Its own record lists a doubt.", "r²SCAN+rVV10": 118.0, "PBEsol": 132.0, "LDA": 112.0}, {"member": "n = 1 in 4 formula units, Sr₃MgTi₄O₁₂", "note": "Its own record lists a doubt.", "r²SCAN+rVV10": 91.6, "PBEsol": 95.4, "LDA": 87.4}], "agreement": {"margin": 5.8, "all methods": {"on_each_member's_sign": {"agree": 3, "disagree": 0}, "on_each_pair's_order": {"agree": 3, "disagree": 0}}, "PBEsol against r²SCAN+rVV10": {"on_each_member's_sign": {"agree": 3, "disagree": 0}, "on_each_pair's_order": {"agree": 3, "disagree": 0}, "mean_difference": 15.3, "mean_absolute_difference_as_percent_of_the_mean_size": 10.2, "mean_absolute_difference_in_changes_between_members_as_percent_of_their_mean_size": 16.4}, "LDA against r²SCAN+rVV10": {"on_each_member's_sign": {"agree": 3, "disagree": 0}, "on_each_pair's_order": {"agree": 3, "disagree": 0}, "mean_difference": -18.1, "mean_absolute_difference_as_percent_of_the_mean_size": 12.1, "mean_absolute_difference_in_changes_between_members_as_percent_of_their_mean_size": 27.0}}}, {"quantity": "the gap, in eV", "methods_and_checks": [{"for": ["n = 0"], "about": "DFT in VASP at 0 K, in small ordered cells, from structures that the learned potential PET-MAD proposed. Each functional has its own relaxations, but for the hybrids and any G₀W₀, which are on the r²SCAN+rVV10 structures. Of the checks against measurements that bear on such cells, HSE06 passed 1 and missed none, as the members' records say."}, {"for": ["n = 1 in 8 formula units, Sr₇MgTi₈O₂₄", "n = 1 in 4 formula units, Sr₃MgTi₄O₁₂"], "about": "DFT in VASP at 0 K, in small ordered cells, from structures that the learned potential PET-MAD proposed. Each functional has its own relaxations, but for the hybrids and any G₀W₀, which are on the r²SCAN+rVV10 structures. Of the checks against measurements that bear on such cells, HSE06 passed 1 and missed none, as the members' records say. A doped cell is one arrangement in one shape of cell, either of which can decide the sign of a change."}], "members": [{"member": "n = 0", "note": "Its own record lists a doubt.", "r²SCAN+rVV10": 2.38, "PBEsol": 2.12, "LDA": 1.98, "HSE06": 3.49, "dielectric-dependent hybrid": 3.42}, {"member": "n = 1 in 8 formula units, Sr₇MgTi₈O₂₄", "note": "Its own record lists a doubt.", "r²SCAN+rVV10": 2.6, "PBEsol": 2.21, "LDA": 2.16, "HSE06": 3.73, "dielectric-dependent hybrid": 3.77}, {"member": "n = 1 in 4 formula units, Sr₃MgTi₄O₁₂", "note": "Its own record lists a doubt.", "r²SCAN+rVV10": 2.71, "PBEsol": 2.32, "LDA": 2.32, "HSE06": 3.89, "dielectric-dependent hybrid": 3.98}], "agreement": {"margin": 0.02, "all methods": {"on_each_member's_sign": {"agree": 3, "disagree": 0}, "on_each_pair's_order": {"agree": 3, "disagree": 0}}, "PBEsol against r²SCAN+rVV10": {"on_each_member's_sign": {"agree": 3, "disagree": 0}, "on_each_pair's_order": {"agree": 3, "disagree": 0}, "mean_difference": -0.347, "mean_absolute_difference_as_percent_of_the_mean_size": 13.5, "mean_absolute_difference_in_changes_between_members_as_percent_of_their_mean_size": 39.4}, "LDA against r²SCAN+rVV10": {"on_each_member's_sign": {"agree": 3, "disagree": 0}, "on_each_pair's_order": {"agree": 3, "disagree": 0}, "mean_difference": -0.41, "mean_absolute_difference_as_percent_of_the_mean_size": 16.0, "mean_absolute_difference_in_changes_between_members_as_percent_of_their_mean_size": 15.2}, "HSE06 against r²SCAN+rVV10": {"on_each_member's_sign": {"agree": 3, "disagree": 0}, "on_each_pair's_order": {"agree": 3, "disagree": 0}, "mean_difference": 1.14, "mean_absolute_difference_as_percent_of_the_mean_size": 44.5, "mean_absolute_difference_in_changes_between_members_as_percent_of_their_mean_size": 21.2}, "dielectric-dependent hybrid against r²SCAN+rVV10": {"on_each_member's_sign": {"agree": 3, "disagree": 0}, "on_each_pair's_order": {"agree": 3, "disagree": 0}, "mean_difference": 1.16, "mean_absolute_difference_as_percent_of_the_mean_size": 45.3, "mean_absolute_difference_in_changes_between_members_as_percent_of_their_mean_size": 69.7}}}]}